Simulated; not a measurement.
{"formula": "KCoBr4", "space_group": "Fddd", "property": "Bader charges", "method": {"name": "r²SCAN+U+rVV10 (U = 2.3 eV on Co), with Bader's analysis of the density", "program": "our DFT code", "known_error": "In our tests on over 100 crystals, our DFT code's and VASP's mean charges of an element differed by 0.01 e in the median, and by about 0.3 e at most, in perchlorates, where our DFT code's match a calculation with all the electrons."}, "notes": ["A Bader charge is not an oxidation state: in a salt it's usually smaller, and in an alloy it also counts how the atoms share the space.", "Our own script averages the atoms' charges, and gives any maximum of the density on a bond between two like atoms of a non-metal or metalloid to those atoms.", "The remaining notes are on the crystal's structure and ground state.", "In our tests on five chlorides and bromides, the gap in r²SCAN with a U was up to 1.5 eV too narrow.", "r²SCAN+U+rVV10 can choose the wrong magnetic order, or give one to a crystal that really has none.", "With a U, an order of the d orbitals can distort a crystal far more than it really does."], "structure": {"origin_choice": 2, "cell": {"a": 8.169, "b": 13.004, "c": 15.822}, "sites": [["K", "8a", 0.125, 0.125, 0.125], ["Co", "8b", 0.125, 0.125, 0.625], ["Br", "32h", 0.0389, 0.2672, 0.9556]], "relaxed_in": "r²SCAN+U+rVV10 (U = 2.3 eV on Co)", "starting_structure": "a calculated one from the Alexandria database"}, "values": {"mean_charges_e": {"K": 0.86, "Co": 1.19, "Br": -0.51}, "mean_basin_volumes_Å3": {"K": 21.1, "Co": 12.6, "Br": 41.4}}, "ground_state": {"method": "r²SCAN+U+rVV10", "program": "our DFT code", "energy_above_hull_meV_per_atom": 154, "magnetic_order": "antiferromagnetic"}, "notes_on_the_results": {"notes": ["The basins leave out 5% of the cell, where the density is under 0.001 electrons per bohr³.", "The remaining notes are on the crystal's structure and ground state.", "The crystal's relaxation began in space group I4_1/amd with 12 atoms in the primitive cell, and didn't keep that symmetry."]}, "run_times": {"this_property": ["Our DFT code, r²SCAN+U+rVV10 single point with Bader charges (12 atoms, 5×5×5 k-mesh, spin-polarised): 4.2 min on 16 vCPUs (Intel Xeon)."]}}